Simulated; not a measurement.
{"formula": "SrMgTe2", "space_group": "R-3m", "property": "electronic permittivity and Born charges", "method": {"name": "HSE06 perturbation theory, with the ions held, on the structure from r²SCAN+rVV10", "program": "our DFT code", "known_error": "In our tests of HSE06 on 19 crystals without moments, the electronic permittivity was typically 2% from the measured one, and at worst 35% too low."}, "notes": ["The indices and the reflectance, at normal incidence, hold well below the gap and above the vibrations, and the polarisability is by Clausius and Mossotti's relation. A single permittivity is a mean over directions, and the single index and the reflectance follow from the mean electronic permittivity. The principal indices are listed lowest first, and the birefringence is their spread.", "Tensors have x along a and y in the plane of a and b, and a Born tensor is that of the atom at its site's listed position, with a row for each direction of the field.", "The structure's stability wasn't tested in HSE06.", "The values leave out spin–orbit coupling.", "The remaining notes are on the crystal's structure and ground state.", "The gap in r²SCAN+rVV10 is typically 20 to 30% too narrow, by our tests.", "With spin–orbit coupling a gap in r²SCAN+rVV10 is usually too narrow, so it needn't be nearer the real one than the gap without."], "values": {"electronic_permittivity": 6.39, "refractive_index": 2.53, "principal_refractive_indices": [2.522, 2.522, 2.538], "birefringence": 0.015, "reflectance_below_the_gap": 0.188, "electronic_polarisability_Å3_per_formula_unit": 19.2, "electronic_permittivity_tensor": [[6.36, 0, 0], [0, 6.36, 0], [0, 0, 6.44]], "born_charges_e": [{"site": "Sr", "mean": 2.45, "tensor": [[2.27, 0, 0], [0, 2.27, 0], [0, 0, 2.8]]}, {"site": "Mg", "mean": 2.57, "tensor": [[2.73, 0, 0], [0, 2.73, 0], [0, 0, 2.24]]}, {"site": "Te", "mean": -2.51, "tensor": [[-2.5, 0, 0], [0, -2.5, 0], [0, 0, -2.52]]}]}, "structure": {"cell": {"a": 4.443, "c": 21.936}, "sites": [["Sr", "3a", 0, 0, 0], ["Mg", "3b", 0, 0, 0.5], ["Te", "6c", 0, 0, 0.2395]], "relaxed_in": "r²SCAN+rVV10", "starting_structure": "a calculated one from the Alexandria database"}, "ground_state": {"method": "r²SCAN+rVV10", "program": "our DFT code", "energy_above_hull_meV_per_atom": 57, "magnetic_order": "none"}, "repeats": [{"of": "the electrons' response", "report": ["Electronic permittivity: no result. By our estimate, VASP's finite fields in HSE06 would take longer for this cell and gap than we allow."]}], "run_times": {"this_property": ["Our DFT code, HSE06 single point (4 atoms, 32 k-points): 9 s on 16 vCPUs (Intel Xeon).", "Our DFT code, HSE06 DFPT permittivity and Born charges with their ground state (4 atoms, 32 k-points, 864-point k-mesh for the field's response in a reduced basis, 3×3×3 k-mesh for the exact exchange in that response): 8.2 min on 16 vCPUs (Intel Xeon).", "Together these used 2.2 vCPU-hours."]}}